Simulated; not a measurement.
{"formula": "HfMn3Pt12", "space_group": "P4/mmm", "property": "electric field gradients and quadrupole couplings", "method": {"name": "r²SCAN", "program": "dft", "known_error": "These runs use the DFT code's usual PAW data, as the ground state did."}, "notes": ["The gradients are for atoms at rest. Vzz is the tensor's principal value of largest size. A coupling is the size of eQVzz/h, for the isotope's tabulated quadrupole moment Q (Stone, IAEA, INDC(NDS)-0833, 2021). A site's number counts its element's sites in the structure's order.", "Spin–orbit coupling is left out, which can move the gradients at and beside Hf and Pt. In our tests it moved some heavy elements' by next to nothing, and Bi's in Bi₂Se₃ by over half.", "The gradients are those of the magnetic state, whose order, uneven filling of the orbitals or slight distortion can give a site a gradient or an asymmetry that the structure's symmetry forbids. Where it makes a site's atoms differ, the largest is given. An NQR line leaves out the hyperfine field of that order, which would split it.", "The remaining notes are on the crystal's structure and ground state.", "r²SCAN can give a metal moments that are too large, or that the real one lacks, and can choose the wrong order."], "caution": "Some of these results are doubtful; see the notes after them.", "structure": {"cell": {"a": 3.941, "c": 15.708}, "sites": [["Hf", "1a", 0, 0, 0], ["Mn", "1b", 0, 0, 0.5], ["Mn", "2g", 0, 0, 0.255], ["Pt", "1c", 0.5, 0.5, 0], ["Pt", "1d", 0.5, 0.5, 0.5], ["Pt", "2h", 0.5, 0.5, 0.2525], ["Pt", "4i", 0, 0.5, 0.1281], ["Pt", "4i", 0, 0.5, 0.3768]], "relaxed_in": "r²SCAN", "starting_structure": "a calculated one from the Alexandria database"}, "values": {"sites": {"Hf": {"Vzz_1e21_V_per_m2": -1.98, "asymmetry": 0.0, "isotope": "177Hf", "quadrupole_coupling_size_MHz": 161, "highest_NQR_line_MHz": 34.6}, "Mn1": {"Vzz_1e21_V_per_m2": -0.1, "asymmetry": 0.0, "isotope": "55Mn", "quadrupole_coupling_size_MHz": 0.795, "highest_NQR_line_MHz": 0.239}, "Mn2": {"Vzz_1e21_V_per_m2": 0.15, "asymmetry": 0.0, "isotope": "55Mn", "quadrupole_coupling_size_MHz": 1.22, "highest_NQR_line_MHz": 0.366}, "Pt1": {"Vzz_1e21_V_per_m2": -10.9, "asymmetry": 0.0, "Vzz_axis": "along c"}, "Pt2": {"Vzz_1e21_V_per_m2": -1.73, "asymmetry": 0.0, "Vzz_axis": "along c"}, "Pt3": {"Vzz_1e21_V_per_m2": -2.3, "asymmetry": 0.0, "Vzz_axis": "along c"}, "Pt4": {"Vzz_1e21_V_per_m2": -5.43, "asymmetry": 0.09, "Vzz_axis": "at right angles to c"}, "Pt5": {"Vzz_1e21_V_per_m2": -3.07, "asymmetry": 0.2, "Vzz_axis": "at right angles to c"}}}, "ground_state": {"method": "r²SCAN", "program": "dft", "energy_above_hull_meV_per_atom": 4, "magnetic_order": "ferromagnetic"}, "notes_on_the_results": {"notes": ["By Löwdin's projections in the DFT code, Pt1's d orbitals hold 8.95 electrons, and dxy + dx²−y² − (dxz + dyz)/2 − dz² is 0.00, with z along the axis of Vzz; Pt4's d orbitals hold 8.98 electrons, and dxy + dx²−y² − (dxz + dyz)/2 − dz² is +0.05, with z along the axis of Vzz; Pt5's d orbitals hold 9.01 electrons, and dxy + dx²−y² − (dxz + dyz)/2 − dz² is +0.09, with z along the axis of Vzz. These counts move charge from anions to cations, so they compare only between sites with like neighbours, and to about 0.03 electron. A positive imbalance makes Vzz more positive, but uneven p orbitals, which aren't counted, often outweigh it.", "The gradient at Pt1, Pt2, Pt3, Pt4 and Pt5 is what is left of large parts that cancel.", "At Hf, Mn1 and Mn2, a coarser mesh of k-points may change the gradient by up to a quarter, or by 0.04 × 10²¹ V/m² where it is small.", "We haven't compared a gradient at Pt1, Pt2, Pt3, Pt4 and Pt5 with measurement, so the known error doesn't cover it."]}, "run_times": {"this_property": ["r²SCAN single point with electric field gradients (16 atoms, 768 k-points, spin-polarised): 73 s on 16 vCPUs (Intel Xeon).", "r²SCAN single point with electric field gradients on a coarser k-mesh as a check (16 atoms, 392 k-points, spin-polarised): 3.1 min on 4 vCPUs (Intel Xeon).", "r²SCAN single point (16 atoms, 1,152 k-points, spin-polarised): 81 s on 16 vCPUs (AMD EPYC).", "Together these used 53 vCPU-minutes."]}}